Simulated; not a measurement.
{"formula": "Y2Pd4ZnAl3", "space_group": "P-4m2", "property": "optical response and colour of a metal", "method": {"name": "r²SCAN", "program": "dft", "known_error": "In our tests on 21 metals, its reflectance near 633 nm missed the measured one by 4 percentage points in the median, but by 19 to 28 in copper, TiN and AuAl₂, and in an earlier test by 38 in VN."}, "notes": ["The spectrum is that of independent particles, without local fields or spin–orbit coupling. The free electrons' damping isn't calculated, but taken as 0.1 eV. The transitions between bands are smeared by 0.1 eV, and their lifetimes, which would smooth peaks and dips, are left out.", "A reflectance is a flat surface's at normal incidence, and the colour is that of its mirror reflection in daylight. They and ε are means over polarisations. The film is free-standing and has that mean ε, and the sunlight is AM1.5G. The sphere is far smaller than the wavelength, and a value for a range is a mean over photon energy.", "The lowest plasmon is taken as the first energy at which ε₁ rises through zero with an ε₂ under 2, or under 5 if that zero is sharp. The strongest peak of energy loss can lie far higher. Over 8 eV ε₁ often grazes zero, so the plasmon can be many eV wide, and another zero could have counted. Its energy hasn't been tested against measurement."], "structure": {"cell": {"a": 4.212, "c": 10.334}, "sites": [["Y", "2g", 0, 0.5, 0.25], ["Pd", "1a", 0, 0, 0], ["Pd", "1b", 0.5, 0.5, 0], ["Pd", "2g", 0, 0.5, 0.6371], ["Zn", "1c", 0.5, 0.5, 0.5], ["Al", "1d", 0, 0, 0.5], ["Al", "2g", 0, 0.5, 0.8737]], "relaxed_in": "r²SCAN", "starting_structure": "a calculated one from the Alexandria database"}, "values": {"unscreened_plasma_energy_of_free_electrons_eV": 5.17, "least_unscreened_plasma_energy_over_polarisations_eV": 4.13, "polarisation_of_plasmon_and_onset": "across c", "lowest_plasmon_eV": 13.32, "interband_onset_eV": null, "reflectance_percent": {"450 nm": 47, "550 nm": 64, "633 nm": 72, "650 nm": 73}, "permittivity_at_633_nm": {"ε1": -11, "ε2": 8.3}, "interband_ε2": {"0.5 eV": 110, "0.75 eV": 41, "1 eV": 23, "1.25 eV": 17, "1.5 eV": 14, "2 eV": 7.7, "3 eV": 4.1, "5 eV": 6.7}, "plasmonic_quality_−ε1/ε2_at_633_nm": 1.3, "colour_CIELAB": {"L*": 84, "a*": -1, "b*": 17, "C*": 17}, "sunlight_absorbed_by_an_opaque_piece_percent": 28, "daylight_through_a_10_nm_film_percent": 46, "width_of_hyperbolic_range_eV": 0.0, "absorption_of_a_small_sphere_in_water_um2_per_um3": {"400 to 700 nm": 37, "700 to 1350 nm": 3.7}, "mean_interband_ε2_from_800_to_2500_nm": 32}, "ground_state": {"method": "r²SCAN", "program": "dft", "energy_above_hull_meV_per_atom": 54, "magnetic_order": "none"}, "notes_on_the_results": {"notes": ["The free electrons' plasma energy is 5.17 eV (5.6 across c and 4.1 along c). The plasmon is given for light polarised across c, where the crystal conducts best. That polarisation's ε₁ first rises through zero at 3.17 eV, but with an ε₂ of 4.8 that is too damped to count as a plasmon. With such a loss a zero counts only if its width is under a fifth of its energy, and this one's width is 1.02 eV. The lowest zero that is sharp, or has little loss, is the plasmon at 13.32 eV. By axis, the lowest plasmons are: none under 8 eV (a zero at 3.17 eV is too damped) across c and 2.85 eV along c.", "Up to 8 eV, the mean ε₂ of the transitions between bands has a local peak of 8.3 at 3.6 eV. For light polarised across c, the ε₂ of the transitions between bands is already over 1 at 0.3 eV, the lowest energy that is looked at, so no onset is given. A clear window, in which it stays under 1 just above the plasmon, is looked for only where the plasmon lies under 5 eV.", "At 633 nm, depending on the polarisation, it reflects 70% across c and 76% along c, a contrast of 6 points.", "Between 0.5 and 5 eV, a small sphere of it in water absorbs with its most prominent peak at 2.74 eV, where its cross-section for each volume is 59 μm² per μm³ and ε is −1.3 + 3.1i for the polarisation that absorbs most. The sphere's plasmon needs ε₁ near −3.5 and a small ε₂.", "From 4.44 eV to 4.95 eV, ε₁ is negative for one polarisation and positive for another, and that is the widest of several such stretches. But to count as hyperbolic it has to be larger in size than ε₂ in both, and no such range is 0.05 eV wide. Within that stretch it comes nearest at 4.73 eV, where ε is 0.30 + 6.2i across c and −0.38 + 8.2i along c."]}, "run_times": {"this_property": ["r²SCAN single point with independent-particle optics (10 atoms, 300 k-points, 75-point k-mesh for the optics, 147 bands, k·p interpolation between the k-points): 83 s on 4 vCPUs (AMD EPYC)."]}}